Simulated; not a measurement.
{"formula": "Li2YMnSe4", "space_group": "P2/m", "property": "electric field gradients and quadrupole couplings", "method": {"name": "r²SCAN", "program": "dft", "known_error": "In our tests on 74 crystals, none a known magnet or with a U, 83 quadrupole couplings lay typically 10% from the measured ones, but small ones can be far off, and in four salts with nearly degenerate d orbitals Fe's Mössbauer splittings were mostly 1.6 to 3 times too large."}, "notes": ["The gradients are for atoms at rest. Vzz is the tensor's principal value of largest size. A coupling is the size of eQVzz/h, for the isotope's tabulated quadrupole moment Q (Stone, IAEA, INDC(NDS)-0833, 2021). A site's number counts its element's sites in the structure's order.", "The gradients are those of the magnetic state, whose order, uneven filling of the orbitals or slight distortion can give a site a gradient or an asymmetry that the structure's symmetry forbids. Where it makes a site's atoms differ, the largest is given. An NQR line leaves out the hyperfine field of that order, which would split it.", "The remaining notes are on the crystal's structure and ground state.", "Without a U, r²SCAN can turn an insulating sulfide or selenide with moments into a metal, as r²SCAN did GaV₄S₈ in our tests, though most such metals had no gap in HSE06 either.", "r²SCAN can give a metal moments that are too large, or that the real one lacks, and can choose the wrong order."], "caution": "Some of these results are doubtful; see the notes after them.", "values": {"sites": {"Li1": {"Vzz_1e21_V_per_m2": 0.03}, "Li2": {"Vzz_1e21_V_per_m2": -0.02}, "Y": {"Vzz_1e21_V_per_m2": -1.23, "asymmetry": 0.52}, "Mn": {"Vzz_1e21_V_per_m2": 0.47, "asymmetry": 0.25, "Vzz_axis": "at 42° to its shortest bond (to Se)", "isotope": "55Mn", "quadrupole_coupling_size_MHz": 3.73, "highest_NQR_line_MHz": 1.11}, "Se1": {"Vzz_1e21_V_per_m2": 17.3, "asymmetry": 0.08}, "Se2": {"Vzz_1e21_V_per_m2": -16.0, "asymmetry": 0.38}}}, "structure": {"cell": {"a": 6.73, "b": 3.922, "c": 6.776, "beta": 109.05}, "sites": [["Li", "1a", 0, 0, 0], ["Li", "1e", 0.5, 0.5, 0], ["Y", "1f", 0, 0.5, 0.5], ["Mn", "1g", 0.5, 0, 0.5], ["Se", "2m", 0.2695, 0, 0.7471], ["Se", "2n", 0.2706, 0.5, 0.2583]], "relaxed_in": "r²SCAN", "starting_structure": "a calculated one from the Alexandria database"}, "ground_state": {"method": "r²SCAN", "program": "dft", "energy_above_hull_meV_per_atom": 49, "magnetic_order": "ferromagnetic"}, "notes_on_the_results": {"notes": ["At Mn, a coarser mesh of k-points changes the gradient by 7%.", "By Löwdin's projections, Mn's d orbitals hold 5.32 electrons, and dxy + dx²−y² − (dxz + dyz)/2 − dz² is 0.00, with z along the axis of Vzz. These counts move charge from anions to cations, so they compare only between sites with like neighbours, and to about 0.03 electron. A positive imbalance makes Vzz more positive, but uneven p orbitals, which aren't counted, often outweigh it.", "At Li1, Li2, Y, Se1 and Se2, a coarser mesh of k-points may change the gradient by up to a quarter, or by 0.04 × 10²¹ V/m² where it is small.", "At Li1 the asymmetry comes out as 0.01, and 7Li's coupling and highest NQR line as 0.025 and 0.012 MHz. Only Vzz is given as a value, and it shows only that the gradient is near zero, since in a metal so small a one may be mostly the k-mesh's noise.", "At Li2 the asymmetry comes out as 0.63, and 7Li's coupling and highest NQR line as 0.02 and 0.011 MHz. Only Vzz is given as a value, and it shows only that the gradient is near zero, since in a metal so small a one may be mostly the k-mesh's noise."]}, "run_times": {"this_property": ["r²SCAN single point with electric field gradients, 2 runs (8 atoms, spin-polarised): 78 s (1,024 k-points) and 4.5 min (2,420 k-points) on 16 vCPUs (Intel Xeon).", "r²SCAN single point (8 atoms, 540 k-points, spin-polarised): 38 s on 16 vCPUs (Intel Xeon).", "Together these used 1.7 vCPU-hours."]}}